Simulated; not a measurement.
{"formula": "Ba6NiPd", "space_group": "P-31c", "property": "magnetic ground state among collinear orders", "method": {"name": "r²SCAN", "program": "dft", "known_error": "On metals of V to Ni other than oxides and halides in our tests, it told rightly whether a magnet has a net moment or is an antiferromagnet in 82 of 96, made strong magnets' net moments 14% too large on average, and gave moments to 13 of 22 that have no magnetic order. Its competing phases and elements may have used any of our builds. Put on one zero, their energies agreed within 0.13 meV per atom in nine of ten, but about one magnetic run in fifty ended in another state."}, "notes": ["The moments are spins alone, and a site's is that within a sphere whose radius is about 0.4 of its atom's shortest bond.", "Moments that are too large can reverse the polarisation's sign, as they do in iron.", "In our tests r²SCAN made most magnetic metals' net moments too large, a few by over half. A weak moment can be several times too large, and even a large one may not be real."], "caution": "Some of these results are doubtful; see the notes after them.", "structure": {"cell": {"a": 7.812, "c": 14.953}, "sites": [["Ba", "12i", 0.0099, 0.3306, 0.1229], ["Ni", "2b", 0, 0, 0], ["Pd", "2c", "1/3", "2/3", 0.25]], "relaxed_in": "r²SCAN", "starting_structure": "a calculated one from the Alexandria database"}, "values": {"magnetic_order": "ferromagnetic", "kind_of_order_is_decided_in_this_method": true, "net_moment_μB_per_formula_unit": 0.47, "magnetisation_T": 0.014, "site_moments_μB": {"Ni": 0.22}, "spin_polarisation_at_fermi_level_percent": -14, "list_of_orders": [{"order": "parallel spins on Ni with the smaller Ni opposed (0.2 μB on only half of the Ni)", "energy_meV_per_magnetic_atom": -2.5}, {"order": "parallel spins", "energy_meV_per_magnetic_atom": 0}, {"order": "parallel spins (0.2 μB on only half of the Ni)", "energy_meV_per_magnetic_atom": 5.6}, {"order": "no moments", "energy_meV_per_magnetic_atom": 58}]}, "ground_state": {"method": "r²SCAN", "program": "dft", "energy_above_hull_meV_per_atom": 38}, "notes_on_the_results": {"notes": ["By their coarse meshes of k-points, the list's energies can be several meV off.", "The polarisation is averaged over about 0.1 eV, and is negative since it favours the minority spin.", "This is the lowest state found from seven collinear starts. The list's distances and energies, per Ni, are from rougher runs with fewer k-points, on the structure relaxed from parallel spins. With the two compared states relaxed and with the full k-points, the best other state lies 58 meV per Ni higher. The list leaves out further states, from +20 up."]}}